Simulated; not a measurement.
{"material": "amorphous Sn₆₂Zn₃₈ oxide", "family": "amorphous oxide semiconductors", "design": {"base": "Sn", "second": "Zn", "second_percent": 38, "third": null, "third_percent": 0, "fourth": null, "fourth_percent": 0}, "nominal_atomic_percent": {"O": 61.83, "Sn": 23.66, "Zn": 14.5}, "method": "One cell of this glass, which learned potentials quenched from the melt and DFT then relaxed. One cell's values scatter about the glass's. Springs kept the hot anions from pairing. So fast a quench leaves more disorder than a real glass has, and the composition may really crystallise or unmix. VASP then calculated the cells in r²SCAN+rVV10 at one k-point, without spin. A cell counts as relaxed if no force is over 0.15 eV/Å. A learned potential proposes how the ions follow a strain or a field, and directions in which it slides are pinned. That can leave one cell's modulus a fifth too high. The moduli are Voigt's averages, an upper bound. Neighbours are counted within 1.32 times the cation's usual distance to its three nearest anions, and their means are over the cations. The mean bond length averages each kind of bond's median. The formation energy is from the elements' crystals and molecules, whose runs had their own cutoff and k-meshes, with no correction. The electrons' responses are plain r²SCAN's. ε∞ is from our DFT code, by perturbation theory on a 3×3×3 mesh, with the cells as VASP had relaxed them. The ions' part of κ is VASP's, with Born charges from a finite field at one k-point. The spectrum is VASP's, of independent electrons on a 3×3×3 mesh, with the empty bands raised by HSE06's shift. Tauc's line is fitted where α is 30,000 to 200,000 per cm, and no gap is given where it ends well below the cells' lowest transitions. The index is at 633 nm, from our DFT code's ε∞, with that spectrum's dispersion.", "check_against_measurements": {"summary": "Against measurements on dense films and bulk glasses of oxides and oxynitrides, this method's mean error, and its root-mean-square error in a change, were: density 1% low and 5% (45 cases); Young's modulus 18% low and 21% (29 cases); index 1% high and 3% (34 cases); dielectric constant κ 3% low and 37% (76 cases); Tauc gap 13% low and 23% (31 cases, and 1 with no value). Over amorphous materials of all sorts, they were 1% high and 2% for 50 bond lengths, and 1% high and 13% for 53 coordination numbers. No formation energy or thermal conductivity was compared. Those cases had ε∞ from VASP's finite field at one k-point, so the index and κ with our DFT code's ε∞ haven't been compared with measurements.", "properties": {"density": {"bar": "met", "least_change_taken_as_resolved": "12%"}, "Young's modulus": {"bar": "missed, with an error in a change of 21% (23% among films), against a bar of 11% and 64% for predicting no change", "least_change_taken_as_resolved": "26%"}, "refractive index": {"bar": "missed, with an error in a change of 4.1% among films, against a bar of 3.5% and 19% for predicting no change", "least_change_taken_as_resolved": "7%"}, "dielectric constant κ": {"bar": "missed, with an error in a change of 37% (45% among films), against a bar of 15% and 90% for predicting no change", "least_change_taken_as_resolved": "57%"}, "mean bond length": {"bar": "missed, with an error in a change of 2.7% among films, against a bar of 2% and 22% for predicting no change", "least_change_taken_as_resolved": "4%"}, "mean coordination number": {"bar": "missed, with an error in a change of 13% (15% among films), against a bar of 10% and 69% for predicting no change", "least_change_taken_as_resolved": "17%"}}}, "atoms_in_the_cell": {"O": 63, "Sn": 24, "Zn": 15}, "density_g_per_cm3": 6.352, "youngs_modulus_gpa": 103.507, "mean_coordination": 5.538, "mean_bond_length_angstrom": 2.054, "formation_energy_ev_per_atom": -1.692, "static_dielectric_constant": 16.814, "refractive_index": 2.127, "bulk_modulus_gpa": 108.631, "shear_modulus_gpa": 38.588, "electronic_dielectric_constant": 4.293, "hse06_gap_between_levels_at_gamma_ev": 2.325, "failures": [], "structure_from_the_learned_potential": {"cubic_cell_side_angstrom": 10.828, "positions_angstrom": {"O": [[10.322, 9.637, 10.608], [7.053, 9.295, 0.629], [9.817, 2.805, 2.798], [2.67, 10.644, 2.769], [0.961, 3.03, 8.055], [2.751, 4.414, 6.455], [3.647, 7.312, 8.133], [4.554, 3.737, 2.378], [6.729, 0.875, 9.894], [9.044, 1.744, 8.578], [0.019, 10.401, 8.124], [6.037, 6.488, 1.684], [6.94, 1.517, 2.468], [4.935, 10.613, 8.15], [8.451, 1.642, 4.685], [2.985, 1.671, 7.035], [10.805, 7.684, 4.813], [10.733, 4.464, 4.546], [4.429, 0.982, 0.562], [6.84, 3.778, 4.646], [8.919, 10.151, 6.102], [0.67, 7.8, 7.923], [2.885, 2.86, 10.078], [2.648, 9.824, 8.268], [8.005, 4.179, 9.098], [10.617, 10.724, 3.012], [4.417, 10.261, 5.584], [4.24, 8.755, 0.111], [0.188, 1.44, 5.908], [3.57, 7.71, 2.843], [8.981, 7.601, 1.573], [8.737, 0.921, 0.869], [2.59, 5.225, 9.041], [1.891, 2.881, 1.51], [10.598, 2.703, 10.459], [8.3, 6.69, 9.886], [4.706, 5.435, 4.461], [1.907, 2.719, 4.385], [5.925, 3.615, 10.49], [8.497, 5.683, 4.394], [8.832, 7.612, 6.665], [9.36, 3.388, 6.545], [8.218, 9.557, 3.353], [7.992, 9.014, 8.812], [4.662, 1.894, 4.701], [2.795, 7.462, 5.841], [6.096, 8.497, 6.973], [2.295, 5.419, 3.525], [1.331, 9.849, 5.638], [10.729, 5.228, 9.791], [6.758, 5.652, 6.977], [2.042, 10.453, 0.04], [3.443, 5.511, 0.644], [8.319, 4.633, 1.136], [5.537, 9.943, 2.5], [6.968, 1.253, 7.14], [0.292, 5.326, 6.895], [5.104, 2.919, 7.82], [6.531, 7.684, 4.327], [5.755, 6.497, 9.588], [1.056, 8.221, 2.451], [0.537, 5.114, 1.478], [1.886, 7.728, 10.589]], "Sn": [[1.881, 7.368, 4.062], [1.415, 4.173, 10.715], [2.634, 8.97, 1.422], [1.097, 9.183, 9.413], [9.938, 3.718, 8.69], [3.792, 6.922, 10.09], [8.846, 0.718, 2.921], [4.068, 8.927, 7.011], [6.573, 5.766, 5.039], [4.198, 5.743, 2.512], [0.808, 3.401, 6.063], [1.984, 6.297, 7.371], [6.903, 5.355, 10.802], [8.691, 8.554, 10.625], [6.314, 0.354, 0.975], [0.971, 3.856, 2.963], [6.812, 2.598, 8.893], [10.53, 8.975, 6.52], [8.814, 3.664, 4.415], [9.066, 1.267, 6.58], [4.914, 1.194, 6.58], [7.265, 7.205, 8.071], [3.117, 3.339, 8.18], [6.794, 8.322, 2.442]], "Zn": [[3.655, 3.71, 4.734], [2.442, 1.101, 1.287], [1.162, 0.37, 4.241], [9.943, 0.754, 10.085], [9.783, 5.905, 0.771], [1.563, 0.381, 7.109], [7.562, 8.879, 5.482], [9.118, 2.911, 0.932], [5.861, 2.754, 3.394], [3.884, 10.528, 9.842], [10.078, 8.76, 2.948], [4.345, 10.799, 3.74], [9.828, 6.188, 5.705], [4.336, 3.033, 0.593], [6.825, 10.393, 8.378]]}}, "structure_relaxed_by_dft": {"cubic_cell_side_angstrom": 10.814, "positions_angstrom": {"O": [[10.321, 9.6, 10.603], [7.043, 9.283, 0.632], [9.805, 2.809, 2.787], [2.654, 10.623, 2.763], [0.964, 3.02, 8.038], [2.752, 4.41, 6.436], [3.655, 7.299, 8.119], [4.552, 3.728, 2.379], [6.718, 0.887, 9.889], [9.03, 1.749, 8.569], [0.012, 10.395, 8.127], [6.029, 6.478, 1.68], [6.936, 1.52, 2.45], [4.937, 10.608, 8.137], [8.442, 1.637, 4.674], [2.984, 1.667, 7.027], [10.79, 7.672, 4.801], [10.716, 4.458, 4.54], [4.41, 0.98, 0.561], [6.823, 3.757, 4.685], [8.907, 10.143, 6.095], [0.673, 7.787, 7.914], [2.878, 2.847, 10.057], [2.65, 9.802, 8.255], [7.999, 4.186, 9.09], [10.606, 10.698, 3.022], [4.419, 10.248, 5.571], [4.247, 8.752, 0.109], [0.178, 1.444, 5.901], [3.577, 7.698, 2.833], [8.957, 7.589, 1.594], [8.748, 0.902, 0.861], [2.595, 5.218, 9.024], [1.898, 2.882, 1.51], [10.598, 2.701, 10.441], [8.304, 6.677, 9.885], [4.699, 5.43, 4.457], [1.896, 2.693, 4.368], [5.913, 3.614, 10.474], [8.476, 5.674, 4.377], [8.824, 7.597, 6.663], [9.335, 3.395, 6.54], [8.187, 9.552, 3.364], [7.992, 9.005, 8.81], [4.652, 1.892, 4.687], [2.793, 7.455, 5.823], [6.089, 8.476, 6.964], [2.29, 5.406, 3.524], [1.319, 9.84, 5.64], [10.72, 5.228, 9.776], [6.743, 5.639, 6.986], [2.033, 10.438, 0.037], [3.443, 5.496, 0.638], [8.303, 4.616, 1.153], [5.511, 9.932, 2.496], [6.957, 1.256, 7.126], [0.297, 5.32, 6.885], [5.098, 2.927, 7.808], [6.512, 7.666, 4.325], [5.758, 6.498, 9.578], [1.055, 8.197, 2.43], [0.546, 5.121, 1.479], [1.897, 7.708, 10.572]], "Sn": [[1.879, 7.358, 4.046], [1.419, 4.178, 10.699], [2.639, 8.96, 1.42], [1.101, 9.165, 9.402], [9.932, 3.719, 8.674], [3.801, 6.918, 10.077], [8.838, 0.71, 2.913], [4.069, 8.918, 7.002], [6.56, 5.754, 5.047], [4.196, 5.732, 2.508], [0.817, 3.4, 6.048], [1.991, 6.291, 7.354], [6.897, 5.348, 10.796], [8.681, 8.541, 10.627], [6.287, 0.347, 0.974], [0.956, 3.846, 2.953], [6.803, 2.606, 8.881], [10.509, 8.959, 6.514], [8.797, 3.658, 4.414], [9.048, 1.27, 6.573], [4.912, 1.196, 6.564], [7.264, 7.199, 8.068], [3.118, 3.341, 8.164], [6.771, 8.312, 2.446]], "Zn": [[3.647, 3.702, 4.703], [2.411, 1.097, 1.281], [1.164, 0.392, 4.241], [9.943, 0.741, 10.06], [9.77, 5.899, 0.786], [1.557, 0.388, 7.108], [7.542, 8.881, 5.47], [9.099, 2.893, 0.918], [5.87, 2.756, 3.386], [3.875, 10.547, 9.818], [10.063, 8.739, 2.957], [4.326, 10.812, 3.733], [9.814, 6.174, 5.688], [4.322, 3.029, 0.59], [6.832, 10.388, 8.379]]}}, "run_times": ["melt and quench on the learned potential PET-MAD-S 1.6, 5 runs (100 to 102 atoms): 2,978 to 4,493 s each on 16 vCPUs (AMD EPYC, Intel Xeon).", "r²SCAN response to a field in our DFT code, 4 runs (100 to 102 atoms): 28 to 34 s each on one H100."]}